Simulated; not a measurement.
{"formula": "FeNi9Sn2", "space_group": "P4/mmm", "property": "magnetocrystalline anisotropy and orbital moments", "method": {"name": "r²SCAN with spin–orbit coupling, in the projected form, by second variation, summed by tetrahedra", "program": "dft", "known_error": "On 20 ferromagnetic metals in our tests, given their measured structures and orders, it had the measured easy direction for 16 and the anisotropy constant within a factor of two for 10, but another order can reverse its sign. r²SCAN has no unique form for spins that can tilt. On 60 random magnets with small cells, in the DFT code but with smearing, older PAW data and coarser k-meshes, the spin–orbit part in its multicollinear form, which we trust less, differed from the projected form's by a median of 21%, and had the other sign for 6. In the projected form, second variation came within 10% of self-consistent runs for 56 of the 58 of those that had both."}, "notes": ["These values belong to the calculated collinear order, which may well not be the real one, and another order would have others.", "The anisotropy is for 0 K, and includes the dipolar energy. We haven't tested the orbital moments against measurements.", "An element's sites are numbered as they come in the structure.", "The remaining notes are on the crystal's structure and ground state.", "r²SCAN puts the magnetic metals Cr, Fe and Co too low in energy beside many of their compounds, so one that has been made can seem unstable, most of all where that element is among its competing phases.", "r²SCAN can give a metal moments that are too large, or that the real one lacks, and can choose the wrong order."], "caution": "Some of these results are doubtful; see the notes after them.", "values": {"anisotropy_constant_MJ_per_m3": -0.027, "anisotropy_energy_meV_per_magnetic_atom": -0.0041, "easy_plane_at_right_angles_to": "c", "direction_is_clear_of_the_k_point_error": false, "spin_magnetisation_T": 0.49, "orbital_moments_μB": {"spins along c": {"Fe": 0.052, "Ni1": 0.044, "Ni2": 0.002, "Ni3": 0.004, "Ni4": 0.037}, "spins along a": {"Fe": 0.05, "Ni1": 0.044, "Ni2": 0.002, "Ni3": 0.01, "Ni4": 0.034}}}, "structure": {"cell": {"a": 3.65, "c": 10.812}, "sites": [["Fe", "1a", 0, 0, 0], ["Ni", "1c", 0.5, 0.5, 0], ["Ni", "2e", 0, 0.5, 0.5], ["Ni", "2h", 0.5, 0.5, 0.3285], ["Ni", "4i", 0, 0.5, 0.1524], ["Sn", "2g", 0, 0, 0.3274]], "relaxed_in": "r²SCAN", "starting_structure": "a calculated one from the Alexandria database"}, "ground_state": {"method": "r²SCAN", "program": "dft", "energy_above_hull_meV_per_atom": 19, "magnetic_order": "ferromagnetic", "kind_of_order_is_decided_in_this_method": false}, "notes_on_the_results": {"notes": ["Spin–orbit coupling is added to the collinear state by second variation. In r²SCAN the spin moments within atomic spheres are Fe 3.23, Ni1 0.79, Ni2 −0.05, Ni3 0.14, Ni4 0.60 μB. The magnetic atoms are taken to be those of Fe, Ni1 and Ni4.", "The spins come out lying in the plane at right angles to c. Along c they cost 0.0041 meV per magnetic atom more, so K = −0.027 MJ/m³, to within about 0.066 from the k-points and how they are summed. K is too near its error, so which direction is easier isn't settled.", "In meV per magnetic atom, the energy along a less that along c is made of +0.0046 from spin–orbit coupling in second variation with smearing, +0.0104 from removing the smearing and −0.0191 from the dipolar fields between the atoms (without a sample's shape). Half the change in each element's spin–orbit energy is Fe +0.0085, Ni −0.0090, Sn +0.0046. That splits what two elements cause together equally between them, and would add up to the first part if second order were exact. The shares leave out what removing the smearing adds, so they are at best a rough guide to which element causes the anisotropy.", "Orbital moments are means over a site's atoms, projected on orthogonalised (Löwdin) atomic orbitals, in second variation, and positive where parallel to the atom's spin.", "The anisotropy field 2|K|/M would be 0.139 T, but no field, magnetic hardness or energy product is given as a value, since K's sign isn't settled.", "The dipolar part is summed over the spin density of the run without spin–orbit coupling. It leaves out each atom's field on itself, taking an atom to be all the points that lie nearest to it. With touching spheres as the atoms, it would be −0.0190 meV per magnetic atom, in place of −0.0191.", "In its projected form, r²SCAN sees the spin density only along the direction that is being tested, so a tilt of the spins away from that direction has no exchange field.", "The finest k-mesh has 2,304 points. The directions' energies are summed on it by tetrahedra, which have no smearing but converge more slowly with the k-mesh. The density, the spin and orbital moments and the elements' shares have a Gaussian smearing of 0.1 eV. The PAW data and the cutoff, of 561 eV, are the defaults of the DFT code.", "The remaining notes are on the crystal's structure and ground state.", "The magnetic order is undecided, since the lowest states are too close to rank with confidence."]}, "run_times": {"this_property": ["r²SCAN single point (12 atoms, 288 k-points, spin-polarised): 72 s on 4 vCPUs (Intel Xeon).", "NumPy and SciPy, dipolar sum over the spin density: 12 s on 4 vCPUs (Intel Xeon).", "r²SCAN single point with force-theorem magnetic anisotropy, continued from the converged state (12 atoms, 288 k-points, 2,304-point k-mesh for the non-self-consistent bands, spin-polarised): 11 min on 4 vCPUs (Intel Xeon).", "Together these used 51 vCPU-minutes."]}}